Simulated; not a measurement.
{"formula": "LaZrSb", "space_group": "P4/nmm", "property": "orbital make-up of the electronic states", "method": {"name": "r²SCAN+rVV10, with Löwdin's projections of the states", "program": "our DFT code", "known_error": "In our tests on 61 crystals, our DFT code and VASP agreed within 0.05 eV on a centre and 1 point on a share nine times in ten, but another choice of orbitals often changes a share by 10 to 60% of itself, and typically moves a centre by 0.1 eV, or by 0.3 for an early metal's d and 0.7 for a metal's p."}, "notes": ["Our DFT code projects the states on free atoms' orbitals, made orthogonal by Löwdin's method, and our own script averages over energy, so counts and shares are approximate.", "A shell's centre is the mean energy of the middle 80% of its filled states, over all its element's atoms, and its marks are the means around their 10% and 90% points. Its count includes its share of the bonds, so a formally empty shell has one too.", "Energies are from the Fermi level, and states are counted down to −12 eV, or −17 for La 5d, Zr 4d, Sb 5s and Sb 5p. A shell may have gaps between its marks, so its centre is a mean and needn't be a level. Weight in a distant band can pull a mark far out, and the centre too.", "Densities of states are of both spins, and are converged to about 5%, except beside narrow peaks and in dips. Those at the Fermi level are averaged over about 0.1 eV, so beside a steep edge they take in its tail.", "The rest of the states lies in shells that aren't named, such as most elements' outer s, or in no orbital, as between the atoms. Most metals' empty p shells aren't projected on, so their neighbours' counts and shares take in part of that weight.", "The d shell of La is wide enough to take in part of the neighbours' states, so its weight in the filled states and at the Fermi level can be too high.", "The f shell of La is empty in the free atom, so its count is mixed in from other states, and its weight in the filled states and at the Fermi level depends much on the projection.", "These states are calculated without spin–orbit coupling, which would split Sb 5p.", "The remaining notes are on the crystal's structure and ground state.", "r²SCAN+rVV10 can give a metal moments that are too large, or that the real one lacks, and can choose the wrong order."], "caution": "The crystal's structure or ground state is in some doubt; see the notes after the results.", "values": {"filled_shells": {"La 5d": {"electrons_per_atom": 2.3, "centre_eV": -1.92, "lower_mark_eV": null, "upper_mark_eV": -0.4}, "La 4f": {"electrons_per_atom": 0.1, "centre_eV": -1.63, "lower_mark_eV": -4.3, "upper_mark_eV": -0.3}, "Zr 4d": {"electrons_per_atom": 3.1, "centre_eV": -1.38, "lower_mark_eV": -4.3, "upper_mark_eV": -0.3}, "Sb 5s": {"electrons_per_atom": 1.4, "centre_eV": -9.74, "lower_mark_eV": -10.1, "upper_mark_eV": -9.0}, "Sb 5p": {"electrons_per_atom": 3.6, "centre_eV": -3.1, "lower_mark_eV": -4.1, "upper_mark_eV": -1.9}}, "states_at_the_fermi_level_per_eV_per_atom": 0.54, "mean_states_per_eV_per_atom_in_ranges_from_the_fermi_level": {"−1.5 to 0 eV": 0.89, "−0.3 to 0 eV": 0.62, "0 to 0.3 eV": 0.64, "0 to 1.5 eV": 0.87}, "shares_at_the_fermi_level_percent": {"Zr 4d": 49, "La 5d": 37, "La 4f": 3, "Sb 5p": 3, "the rest": 7}, "states_at_the_fermi_level_per_eV_per_atom_of_its_element": {"La 5d": 0.6, "La 4f": 0.054, "Zr 4d": 0.8, "Sb 5s": 0.006, "Sb 5p": 0.043}}, "structure": {"origin_choice": 2, "cell": {"a": 4.394, "c": 8.727}, "sites": [["La", "2c", 0.25, 0.25, 0.3567], ["Zr", "2a", 0.75, 0.25, 0], ["Sb", "2c", 0.25, 0.25, 0.7601]], "relaxed_in": "r²SCAN+rVV10", "starting_structure": "a calculated one from the Alexandria database"}, "ground_state": {"method": "r²SCAN+rVV10", "program": "our DFT code", "energy_above_hull_meV_per_atom": 34, "magnetic_order": "ferromagnetic", "kind_of_order_is_decided_in_this_method": false}, "notes_on_the_results": {"notes": ["Part of La 5d lies far down, among the s bands, which pull its lower mark down to −5.9 eV, so that isn't given as a value.", "Within 1.5 eV of the Fermi level the density of states, per eV and atom and averaged over about 0.1 eV, is highest (1.85) at −0.80 eV. It stays above half of that from −1.08 to −0.53 eV. Within 1.5 eV of the Fermi level it is lowest (0.090) at the lower end of that range.", "The remaining notes are on the crystal's structure and ground state.", "The magnetic order is undecided, since the lowest states are too close to rank with confidence."]}, "run_times": {"this_property": ["Our DFT code, r²SCAN+rVV10 single point with density of states (6 atoms, 256 k-points, 1,800-point k-mesh for the density of states, spin-polarised): 36 s on 16 vCPUs (AMD EPYC)."]}}